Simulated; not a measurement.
{"molecule": "ZrCp2", "what": "The cross section and rate for the ionisation of bis(cyclopentadienyl)zirconium by electrons, with its polarisability, in the gas", "formula": "C10H10Zr", "ligands": {"Cp": "cyclopentadienyl"}, "about": "Each species is calculated as one molecule in vacuum, in its lowest form found. Molecules are chosen to fill series, and some have never been made.", "series": ["The ions of MCp2, in the gas", "The ions of ZrCpX, in the gas", "The ions of ZrX2, in the gas", "The ions of ZrCp₂₋ₙHₙ, in the gas", "The ions of ZrCp2Meₙ, in the gas", "The ions of ZrCp₂₋ₙMeₙ, in the gas", "The ions of ZrCp₂₋ₙFₙ, in the gas", "The ions of ZrCp2Clₙ, in the gas", "The ions of ZrCp₂₋ₙClₙ, in the gas", "The ions of ZrCp₂₋ₙBrₙ, in the gas", "The ions of ZrCp₂₋ₙ(NH2)ₙ, in the gas", "The ions of ZrCp₂₋ₙ(NMe2)ₙ, in the gas", "The ions of ZrCp₂₋ₙ(OH)ₙ, in the gas"], "method": {"structure": "The lowest form found of the neutral, a triplet, from starts that the learned potential OrbMol-v2 proposed. It was relaxed in ωB97X-D3(BJ), in PySCF.", "cross_section": "The binary-encounter-Bethe (BEB) model of Kim and Rudd (Phys. Rev. A 50, 3954), a formula with no fitted constant, on the binding and kinetic energies of Hartree–Fock orbitals from PySCF 2.15.1. Those are in def2-TZVP. The level with the largest share (98%) of the orbital that ωB97X-D3(BJ)'s ion lacks is moved to ωB97M-V's vertical ionisation energy, as is any that lies above that, and the others keep Hartree–Fock's energies, which are often too deep. The rates depend strongly on those levels, so they're rougher than the peak. It's the total over all the ions that a collision gives, but leaves out excitation followed by autoionisation. Orbitals of like energies are listed together. Atoms beyond Ne have that basis uncontracted, and SBKJC core potentials, after Huo and Kim (Chem. Phys. Lett. 319, 576). Ionisation from those cores is left out.", "on_G₀W₀'s_levels": "The same sum, on ωB97X-D3(BJ)'s orbitals in that basis, with their binding energies from PySCF's G₀W₀ (density-fitted, by analytic continuation), and with no level moved. Each estimates a band of the photoelectron spectrum, without spin–orbit coupling, though beyond about 20 eV a real band often breaks up into satellites. Levels that DFT puts deeper than 40 eV only keep DFT's energies, and are marked so. A level's make-up is Löwdin's, in the free atoms' orbitals. Each spin has levels of its own, which only roughly stand for the ion's multiplets.", "dipole_and_polarisability": "ωB97M-V without its VV10 term, in PySCF, with all electrons in x2c-TZVPPall and diffuse functions. The polarisability is the electronic part alone, from the dipole in small static fields."}, "checks_against_measurements": ["On 1 measured peak cross section of a transition metal's compound, BEB on Hartree–Fock's levels is off by 0.30 Å² (2.0%), but that is too few to judge. BEB on G₀W₀'s levels is off by 9.7%.", "The rates, and the cross sections away from the peak, aren't checked.", "On 23 measured first photoelectron bands of transition metals' compounds (mostly closed shells), G₀W₀ is off by a mean of 0.25 eV (2.6%) and at most 0.7 eV, which passes the limit of 5% that was set beforehand. Their deeper levels aren't checked.", "On 16 measured polarisabilities (of hydrides, halides, three metallocenes and OsO4), ωB97M-V is off by a mean of 0.31 Å³ (3.6%), which passes the limit of 6% that was set beforehand, as do its trends. It had no case like this one, so this counts as unchecked."], "vertical_ionisation_energy_eV": {"ωB97M-V": 5.26, "PBE0-D3(BJ)": 5.34, "r²SCAN-D4": 5.42, "B2GP-PLYP-D3(BJ)": 5.27}, "Hartree–Fock_orbitals_[binding_eV,kinetic_eV,electrons]": [[5.9, 26.1, 1], [6.6, 32.3, 1, "moved to the ionisation energy"], [8.6, 29.4, 1], [9.0, 29.2, 2], [9.2, 29.5, 4], [9.4, 29.3, 1], [13.6, 28.2, 2], [14.3, 36.5, 8], [14.8, 26.5, 2], [15.0, 33.5, 8], [19.2, 25.9, 4], [20.1, 35.5, 8], [26.1, 41.2, 8], [31.4, 39.9, 3], [31.8, 37.9, 1], [37.7, 41.3, 1], [38.8, 39.4, 2], [40.4, 39.5, 3], [65.8, 27.6, 1], [67.2, 27.2, 1], [305.6, 435.9, 20]], "BEB_cross_section_Å²": {"8 eV": 1.36, "10 eV": 2.94, "12 eV": 5.06, "15 eV": 7.89, "20 eV": 13.3, "30 eV": 21.0, "50 eV": 27.0, "70 eV": 27.9, "100 eV": 26.8, "200 eV": 20.9, "500 eV": 12.1, "1000 eV": 7.3}, "its_peak": {"eV": 68, "Å²": 27.9}, "BEB_rate_coefficient_for_Maxwellian_electrons_m³_per_s": {"kT = 2 eV": {"value": 3.8e-15, "with_the_methods'_highest_and_lowest_ionisation_energies": [3.6e-15, 3.8e-15]}, "kT = 3 eV": {"value": 1.6e-14, "with_the_methods'_highest_and_lowest_ionisation_energies": [1.5e-14, 1.6e-14]}, "kT = 5 eV": {"value": 6.3e-14, "with_the_methods'_highest_and_lowest_ionisation_energies": [6.2e-14, 6.3e-14]}, "kT = 10 eV": {"value": 2.4e-13, "with_the_methods'_highest_and_lowest_ionisation_energies": [2.4e-13, 2.4e-13]}}, "on_G₀W₀'s_levels": {"G₀W₀_levels_[binding_eV,kinetic_eV,electrons,make-up]": [[5.3, 31.4, 2, "76% Zr 4d"], [8.3, 30.9, 1, "96% C 2p"], [8.6, 30.7, 2, "92% C 2p"], [8.9, 31.2, 3, "84% C 2p"], [9.1, 31.4, 2, "80% C 2p"], [12.4, 31.5, 2, "88% C 2p"], [12.9, 36.5, 8, "79% C 2p"], [13.2, 25.6, 2, "88% C 2p"], [13.5, 34.7, 8, "70% C 2p, 27% H 1s"], [17.3, 26.3, 4, "56% C 2p, 30% H 1s"], [17.8, 36.3, 8, "48% C 2p, 25% C 2s"], [22.2, 41.9, 8, "55% C 2s, 29% C 2p"], [26.5, 39.9, 4, "62% C 2s, 22% C 2p"], [33.4, 40.8, 1, "98% Zr 4p"], [34.6, 39.7, 3, "95% Zr 4p"], [35.2, 39.5, 2, "94% Zr 4p"], [58.8, 27.6, 2, "95% Zr 4s", "DFT's"], [279.6, 435.4, 20, "99% C 1s", "DFT's"]], "BEB_cross_section_Å²": {"8 eV": 1.65, "10 eV": 3.49, "12 eV": 5.67, "15 eV": 9.54, "20 eV": 16.0, "30 eV": 24.7, "50 eV": 31.1, "70 eV": 31.9, "100 eV": 30.4, "200 eV": 23.5, "500 eV": 13.5, "1000 eV": 8.13}, "its_peak": {"eV": 66, "Å²": 32.0}, "BEB_rate_coefficient_for_Maxwellian_electrons_m³_per_s": {"kT = 2 eV": 4.6e-15, "kT = 3 eV": 1.9e-14, "kT = 5 eV": 7.4e-14, "kT = 10 eV": 2.8e-13}, "agreement": "Its first level, at 5.21 eV, is 1% below ωB97M-V's vertical ionisation energy. Its peak is 14% above that on Hartree–Fock's levels, and its rate at kT = 3 eV is 19% above theirs."}, "in_ωB97M-V": {"dipole_moment_D": 0.93, "mean_polarisability_Å³": 23.1}, "atoms_in_ωB97X-D3(BJ)_Å": "Zr 0.000 0.000 0.000; C 2.408 0.488 -0.359; C 2.278 -0.928 -0.371; C 1.490 -1.313 -1.489; C 1.104 -0.121 -2.165; C 1.670 0.989 -1.469; H 2.993 1.077 0.346; H 2.722 -1.611 0.356; H 1.254 -2.332 -1.794; H 0.512 -0.070 -3.079; H 1.584 2.037 -1.755; C -1.546 1.864 -0.241; C -1.554 1.557 1.150; C -2.111 0.257 1.291; C -2.472 -0.237 0.008; C -2.112 0.759 -0.944; H -1.200 2.798 -0.685; H -1.227 2.212 1.957; H -2.247 -0.274 2.236; H -2.962 -1.186 -0.205; H -2.274 0.699 -2.020", "run_times": ["ωB97X-D3(BJ) relaxations of a neutral species, with its vibrations, and its single points in four functionals and with spin–orbit coupling, and its ions at that structure, its Hartree–Fock orbitals and its dipole in small fields, in PySCF (21 atoms): 1,962 s on 16 vCPUs (Intel Xeon).", "ωB97X-D3(BJ) single points of a neutral and its cation, with the neutral's Hartree–Fock orbitals and G0W0 levels, in PySCF (21 atoms): 425 s on 16 vCPUs (AMD EPYC)."]}